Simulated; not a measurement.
{"title": "The binding of Ta–N pairs in Cu", "host": {"structure": "face-centred cubic", "space_group": "Fm-3m (225)", "sites_in_the_supercell": 108, "its_shortest_side_Å": 10.7}, "method": "Plane-wave PAW DFT in VASP 6.6.1, at 0 K and with no zero-point energy, in one periodic supercell of the ideal crystal. The learned potential PET-MAD proposed starts, and r²SCAN relaxed them. PBEsol and RPBE are single points on those structures, scaled to each one's own volume, and might themselves prefer others. All three share r²SCAN's corrections for a denser k-mesh and for elastic images. Relaxations were at a fixed lattice, at 420 eV on a 2×2×2 shifted mesh. The pairs' began shaken, and any symmetry that they nearly ended with was then made exact. The guests' values are from final single points at 500 eV, on a 4×4×4 shifted mesh, with Gaussian smearing of 0.2 eV extrapolated to none. The denser mesh is 6×6×6 shifted, with r²SCAN's density held, so VASP warns of its stress and forces, which aren't used. The potential relaxed 33 placings of the pair, and r²SCAN 2 of those: the nearest few, and the potential's lowest. So a lower form, or a bound one further apart, can have been missed. Sites are compared without the correction for images, with a replaced atom going to the bulk. Alone, Ta was relaxed with spin. No lone moment over 0.15 μB lasted, and the pairs ran without spin. A run with spin began with a few cycles of PBEsol+U, which aren't meant to converge, so that its moments started full. No value has a U.", "definitions": "A binding energy is the total energy of the two lone guests' cells, less that of the pair's cell and the perfect one, so it's positive where they attract. It's corrected for each cell's elastic energy with its periodic images, by point dipoles in an anisotropic continuum, from r²SCAN's stresses and stiffness in all three methods. Each guest is on the site that r²SCAN found lowest for it alone, of those listed as tried, and may shift in a pair. Only the lowest place of each sort is given, and another, such as a second kind of void, can lie within 0.03 eV. The host lacks only the atoms that the guests replace. No further vacancy, antisite or third guest takes part, and nothing precipitates, though any of those may lie far lower. Spins are collinear, with no spin–orbit coupling. A relaxation volume is that by which the free crystal would swell, and a moment is that in the atom's own sphere. A guest's neighbours are the host's atoms up to 0.35 Å beyond its nearest. A lone guest's offset of under 0.1 Å from its site may only be left from a shaken start.", "lab_check": "Pairs of a substitutional and an interstitial guest missed our mark against measurements. For O with Ti, V and Ta in Nb, r²SCAN binds too weakly by 0.19, 0.14 and 0.24 eV (27, 25 and 80%), so its mean error is 37% of their mean binding, where the mark was 30%. The signs and the order are right. Those measurements (Lauf and Altstetter, Acta Metall. 27, 1979) rest on a model of trapping in alloys of a few per cent. No other host, and no interstitial but O, was checked.", "known_errors": "The cell's size is probably the largest error. Going from 108 to 256 atoms moved r²SCAN's binding energy of the closest pair by 0.004 eV (2%) for Al–Al in Cu and 0.005 (10%) for Cu–Cu in Al, but by 0.08 (48%) for Ti–O in Al, whose greatest fell by 0.06 (60%). So one of under about 0.1 eV may be the cell's, even where the methods agree. Relaxing at the coarser settings can leave 0.02 eV, which is 20% of a weak binding of 0.1 eV. In five cases, denser meshes moved r²SCAN's by up to 0.024 eV (at most 14% of a case's largest), and the other two methods', with the shared correction, by up to 0.04 (at most 42%). In two, a higher cutoff with harder datasets moved them by up to 0.008 eV (5%). Those tests moved a lone guest's relaxation volume by up to 1.3 Å³ (20%). A harder search with the same potential, from another seed, found no lower pair in 6 of 6 cases. All these tests were in Al or Cu, but for one of the self-consistent mesh in Mo. Halving the smearing moves a binding energy by 0.005 eV on average (5% of a weak one), and by up to 0.025. No second code has repeated these values.", "host's_volume_per_atom_Å³": {"r²SCAN": 11.39, "PBEsol": 11.31, "RPBE": 12.41}, "lone_guests_in_r²SCAN": {"Ta": {"site": "in place of Cu", "neighbours_Å": "12 Cu at 2.59", "off_its_site_Å": 0.0, "Bader_charge": 1.16, "moment_μB": 0.0, "relaxation_volume_Å³": 7.9, "principal_elastic_dipoles_eV": [8.1, 8.1, 8.1]}, "N": {"site": "between the sites", "other_sites_tried_eV_above_it": {"off-centre in a vacancy of Cu": 0.79}, "neighbours_Å": "6 Cu at 1.92", "Bader_charge": -1.2, "relaxation_volume_Å³": 10.0, "principal_elastic_dipoles_eV": [10.2, 10.2, 10.2]}}, "pairs": [{"distance_Å": 1.9, "binding_energy_eV": {"r²SCAN": 1.361, "PBEsol": 1.289, "RPBE": 1.395}, "of_which_the_corrections_eV": {"for_images": 0.042, "to_the_densest_mesh": -0.042}, "r²SCAN": {"shared_neighbours": 4, "change_in_relaxation_volume_Å³": 0.8, "host's_largest_move_Å": 0.19, "Ta": {"neighbours_Å": "4 Cu at 2.57, 4 Cu at 2.62, 4 Cu at 2.75", "off_its_site_Å": 0.1, "Bader_charge": 1.4}, "N": {"neighbours_Å": "1 Cu at 1.92, 4 Cu at 1.97", "Bader_charge": -1.32}}}, {"distance_Å": 4.11, "binding_energy_eV": {"r²SCAN": 0.033, "PBEsol": 0.024, "RPBE": 0.041}, "of_which_the_corrections_eV": {"for_images": 0.03, "to_the_densest_mesh": -0.025}, "r²SCAN": {"shared_neighbours": 1, "host's_largest_move_Å": 0.18, "Ta": {"neighbours_Å": "1 Cu at 2.55, 1 Cu at 2.57, 2 Cu at 2.58, 3 Cu at 2.59, 1 Cu at 2.60, 4 Cu at 2.61", "off_its_site_Å": 0.04, "Bader_charge": 1.17}, "N": {"neighbours_Å": "1 Cu at 1.89, 1 Cu at 1.90, 2 Cu at 1.92, 2 Cu at 1.93", "Bader_charge": -1.21}}}], "greatest_binding_energy_of_these_eV": {"r²SCAN": 1.361, "PBEsol": 1.289, "RPBE": 1.395}, "the_methods'_agreement": {"the_closest_form": "attracts in r²SCAN, PBEsol and RPBE", "each_method's_lowest_form": "attracts in r²SCAN, PBEsol and RPBE", "methods_that_prefer_another_form_than_r²SCAN's_by_over_0.02_eV": "none"}, "pairing_constant": {"about": "The number of pairs over the product of the lone guests' numbers, all three counted per host atom, in a dilute solution at equilibrium. It's summed over the listed forms that bind, each by its number of orientations, and has no vibrational or magnetic entropy, so it's good only to an order of magnitude at best. It's less sure where a lone guest rattles on its site, as F does in Cu, whose 24 orientations could as well count as one. The guests may not move fast enough to reach it.", "log10_at_100_°C": {"r²SCAN": 19.2, "PBEsol": 18.2, "RPBE": 19.6}, "log10_at_400_°C": {"r²SCAN": 11.0, "PBEsol": 10.4, "RPBE": 11.2}}, "atoms_near_r²SCAN's_lowest_pair_Å": "Ta 0.00 0.00 0.00; N 0.00 0.00 1.90; Cu 0.00 0.00 3.82; Cu 1.97 0.00 1.93; Cu -1.97 0.00 1.93; Cu 0.00 1.97 1.93; Cu 0.00 -1.97 1.93; Cu 1.88 0.00 -1.76; Cu -1.88 0.00 -1.76; Cu 0.00 1.88 -1.76; Cu 0.00 -1.88 -1.76; Cu 1.85 1.85 0.06; Cu -1.85 1.85 0.06; Cu 1.85 -1.85 0.06; Cu -1.85 -1.85 0.06; Cu 1.82 1.82 3.71; Cu -1.82 1.82 3.71; Cu 1.82 -1.82 3.71; Cu -1.82 -1.82 3.71", "doubts": ["Some of these results are doubtful; see the notes after them."], "notes_on_the_results": {"doubts": ["At 4.11 Å, the correction to the densest mesh is over half the size of r²SCAN's binding energy, and a denser one could change it again. The methods share that correction, so their agreement doesn't test it."]}, "run_times": ["a reference's energy against its size, by r²SCAN in VASP (1 atoms): 138 s on 32 vCPUs (AMD EPYC).", "a reference's energy against its size, by PBEsol in VASP (1 atoms): 50 s on 32 vCPUs (AMD EPYC).", "a reference's energy against its size, by RPBE in VASP (1 atoms): 55 s on 32 vCPUs (AMD EPYC).", "a relaxation by r²SCAN at the quick settings, in VASP, 8 runs (108 to 109 atoms): 539 to 4,683 s each on 32 vCPUs (AMD EPYC, Intel Xeon).", "the strained host, for its stiffness, by r²SCAN in VASP, 6 runs (1 atoms): 391 to 592 s each on 32 vCPUs (AMD EPYC).", "tests of the perfect cell for a distortion and a moment, by r²SCAN in VASP (108 atoms): 4,659 s on 32 vCPUs (AMD EPYC).", "a single point by r²SCAN at the final settings, and on a denser mesh with its density held, in VASP, 6 runs (108 to 109 atoms): 1,331 to 8,772 s each on 32 vCPUs (AMD EPYC, Intel Xeon).", "a search with the learned potential PET-MAD, 6 runs: 26 to 166 s each on 8 vCPUs (AMD EPYC, Intel Xeon).", "a single point by PBEsol at the final settings, in VASP, 5 runs (108 to 109 atoms): 366 to 2,059 s each on 32 vCPUs (AMD EPYC, Intel Xeon).", "a single point by RPBE at the final settings, in VASP, 5 runs (108 to 109 atoms): 449 to 2,426 s each on 32 vCPUs (AMD EPYC)."]}